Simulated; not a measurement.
{"formula": "CsErCdTe3", "space_group": "Cmcm", "property": "point defect", "of": {"defect": "Mg on Er's site"}, "method": {"name": "r²SCAN+rVV10 supercell at one k-point, searched from several starting structures in PBEsol, corrected for its size, and set against HSE06's band edges", "program": "VASP 6.6.1, with our DFT code for the band edges and the permittivity, and pydefect 0.10.1 for the correction", "known_error": "Twenty-four acceptors' levels were 0.26 eV from measured ones on average, and mostly too deep, and localised holes were up to 0.8 eV too deep; formation energies were 0.5 eV off for Schottky and Frenkel pairs, nearly all in halides, and a like calculation of neutral oxygen vacancies was 0.8 eV off."}, "notes": ["Charges from +1 to −1 were calculated, in a supercell of 48 atoms whose images lie 10.7 Å apart. There, at one mean-value k-point, away from Γ, VASP relaxed nine defect structures with PBEsol, and then, with r²SCAN+rVV10, the best at each charge that the defect held. A relaxation stops, often at its first step in the second functional, once it is predicted to gain under 4 meV more in the first or 8 meV in the second, and that gain is counted. One that runs out of steps may have up to 50 meV left. The size correction (after Kumagai and Oba) uses a static permittivity of 7.3 to 14.3 by axis.", "Only the nearest neighbours are listed, so longer bonds may be left out.", "The remaining notes are on the crystal's structure and ground state.", "Er is calculated as trivalent, with its 4f electrons held in the core, so their moment and levels are left out. Its PAW file is pslibrary's, regenerated with an added f projector that was set by agreement with VASP.", "The gap in r²SCAN+rVV10 is typically 20 to 30% too narrow, by our tests.", "With spin–orbit coupling a gap in r²SCAN+rVV10 is usually too narrow, so it needn't be nearer the real one than the gap without.", "The ground state's values with spin–orbit coupling are our DFT code's without it, plus the changes that VASP finds in r²SCAN, since our DFT code can't add it with our PAW files that hold 4f electrons in the core."], "caution": "The crystal's structure or ground state is in some doubt; see the notes after the results.", "values": {"host_band_gap_eV": 2.2, "stable_charges": [0, -1], "further_charges_may_be_stable": true, "transition_levels": [{"charges": "0/-1", "above_valence_band_eV": 0.37, "below_conduction_band_eV": 1.83, "kind": "hole localised at the defect"}], "formation_energy_with_fermi_level_at_valence_band_top_eV": {"+1": 0.92, "0": 0.67, "-1": 1.03}, "formation_energy_with_fermi_level_in_mid_gap_eV": -0.06, "growth_for_these_energies": {"favours_the_defect": "most", "chemical_potentials_from_elements_at_0_K_eV": {"Mg": -2.06, "Er": -4.25}, "in_equilibrium_with": ["solid Cs₂Cd₃Te₄ from the Materials Project", "solid MgTe₂ from the Materials Project", "solid Cs₂Mg₃Te₄ from OQMD"]}, "unpaired_electrons_outside_4f_shells": {"0": 1, "-1": 0}, "capture_of_a_carrier": {"charge_before": 0, "captures": "electron", "zero_phonon_line_eV": 1.83, "relaxation_energy_eV": 0.79, "mean_phonon_energy_meV": 14, "huang_rhys_factor": 58.6, "classical_barrier_to_nonradiative_capture_eV": 0.34, "emission_peak_if_radiative_eV": 1.04, "emission_width_at_300_K_eV": 0.48}}, "structure": {"cell": {"a": 4.465, "b": 16.732, "c": 11.707}, "sites": [["Cs", "4c", 0, 0.2511, 0.25], ["Er", "4a", 0, 0, 0], ["Cd", "4c", 0, 0.5416, 0.25], ["Te", "4c", 0, 0.9362, 0.25], ["Te", "8f", 0, 0.3762, 0.5435]], "relaxed_in": "r²SCAN+rVV10", "starting_structure": "a measured one from the Crystallography Open Database"}, "ground_state": {"method": "r²SCAN+rVV10", "program": "our DFT code", "energy_above_hull_meV_per_atom": 0, "magnetic_order_without_4f_moments": "none"}, "notes_on_the_results": {"notes": ["Aligned by the mean electrostatic potential, HSE06's valence-band top lies 0.21 eV below r²SCAN+rVV10's, and its conduction-band bottom 0.15 eV above r²SCAN+rVV10's, whose gap is 1.84 eV with the supercell's settings. These values leave out spin–orbit coupling, which narrows the ground state's gap by 0.26 eV. The 4f electrons of Er are held in the core, so any band edge, level or trapping that they would bring is left out. Unless it is said below, a deep level stays put while those edges move, so its depth changes by that edge's shift.", "At the level (0/−1) the hole is localised on a pair of Te that were 4.22 Å apart. Its energy is taken from the orbital that it empties, in the distorted cell with that orbital filled, since r²SCAN would spread it out, and moves with the valence-band top from r²SCAN to HSE06. It isn't known whether the defect can turn positive, since no starting structure put a second hole into the first one's distortion.", "At a charge of −1, it has 6 Te at 3.02 to 3.15 Å and 4 Cd at 3.73 Å, where Er had 6 Te at 3.09 to 3.12 Å and 4 Cd at 3.75 Å. At a charge of 0 the defect has the localised hole. It is shared by two Te, which close from 4.22 to 3.53 Å and hold 42% of its orbital each.", "At a charge of +1 it or the atoms near it can rearrange, but the best such structure that was found misses being stable by 0.26 eV where it comes nearest: it has 6 Te at 2.80 to 3.21 Å and 2 Cd at 3.44 to 3.49 Å, where Er had 6 Te at 3.09 to 3.12 Å and 4 Cd at 3.75 Å (of which 2 Cd are now 4.16 to 4.21 Å away), and lies 0.6 Å off the site, and 2 Te atoms have moved 0.7 Å towards the defect's site, and two Te have formed a bond of 2.81 Å.", "At a charge of 0 the defect can capture an electron from the conduction-band bottom, which frees 1.83 eV. The atoms then move, by 7.8 amu^½ Å in mass-weighted distance, and give 0.79 eV to phonons, so the emission peaks at 1.04 eV. Of that relaxation, 0.13 eV is the correction for the cell's size, mostly for the ions' polarisation beyond it. The motion and its forces are only those within the cell. By the forces that set off that motion, the phonons' mean energy is 14 meV, and so the Huang–Rhys factor is 59. That makes the band 0.24 eV wide at half its height in the cold, and 0.48 eV at 300 K. The two states' parabolas cross 0.34 eV up, which is the classical barrier to capture without light. Any error in HSE06's gap passes into these energies. Stiff modes rule the phonons' mean energy, so the Huang–Rhys factor is a lower bound. In our tests in GaN, this method's emission peaks were 0.15 to 0.9 eV too low.", "With the Fermi level less than 1.16 eV below the conduction-band bottom its energy is below zero, so it would form until it had pushed the Fermi level back.", "The remaining notes are on the crystal's structure and ground state.", "The ground state's band edges weren't searched for again with spin–orbit coupling, so its gap with that may be too wide."]}, "run_times": {"this_property": ["Our DFT code, r²SCAN single point, 2 runs (12 atoms): 7 s (24 k-points) and 13 s (120 k-points) on 4 vCPUs (AMD EPYC).", "Our DFT code, r²SCAN single point with band energies (12 atoms, 24 k-points, bands at 48 k-points): 9 s on 16 vCPUs (AMD EPYC).", "Our DFT code, r²SCAN single point with band energies, 2 runs (12 atoms): 7 s (24 k-points, bands at 8 k-points) and 11 s (81 k-points, bands at 4 k-points) on 4 vCPUs (AMD EPYC).", "Our DFT code, HSE06 single point with band energies (12 atoms, 24 k-points, bands at 1 k-point): 2.1 min on 16 vCPUs (Intel Xeon).", "Our DFT code, r²SCAN DFPT Γ-point phonons, permittivity and Born charges with their ground state (12 atoms, 48 k-points, 256-point k-mesh for the field's response in a reduced basis): 13 min on 16 vCPUs (Intel Xeon).", "pydefect, finite-size charge corrections, 13 runs: 3 to 4 s each on 4 vCPUs (AMD EPYC), summing to 40 s.", "Its runs, timed or not, include those on the perfect crystal, and any on an element, but not those behind its hull of competing phases."]}}